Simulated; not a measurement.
{"formula": "CuZnGaSe3", "space_group": "Cm", "property": "piezoelectric response", "method": {"name": "r²SCAN, from the Berry phases and stresses of strained cells, the Born charges and the vibrations at Γ, at 0 K", "program": "dft", "known_error": "In our tests of r²SCAN on three crystals like wurtzite, d₃₃ was 2 to 20% from the measured one, and a soft crystal's coefficients, or those whose electrons' and atoms' parts largely cancel, can be much further off."}, "notes": ["The coefficients are the independent ones of one domain, in Voigt's notation, with x along a and y in the plane of a and b. e is for a held strain, and d for a free crystal.", "The remaining notes are on the crystal's structure and ground state.", "r²SCAN puts Cu's and Ag's filled d levels too high, so such a compound's gap is typically 0.6 to 1.1 eV too narrow, and can close."], "caution": "Some of these results are doubtful; see the notes after them.", "structure": {"cell": {"a": 13.153, "b": 3.971, "c": 5.63, "beta": 115.33}, "sites": [["Cu", "2a", 0, 0, 0], ["Zn", "2a", 0.3358, 0, 0.3422], ["Ga", "2a", 0.6635, 0, 0.6838], ["Se", "2a", 0.1636, 0, 0.4212], ["Se", "2a", 0.4996, 0, 0.763], ["Se", "2a", 0.8347, 0, 0.0857]], "relaxed_in": "r²SCAN", "starting_structure": "a calculated one from the Materials Project"}, "values": {"largest_longitudinal_e_C_per_m2": 0.09, "largest_longitudinal_d_pC_per_N": 1.1, "largest_shear_d_pC_per_N": 2.0, "size_of_hydrostatic_d_pC_per_N": 0.4, "largest_longitudinal_g_mV_m_per_N": 10.7, "largest_thickness_coupling_k2_percent": 0.1, "largest_shear_thickness_coupling_k2_percent": 0.1, "largest_clamped_film_e31f_C_per_m2": 0.08, "largest_harvesting_figure_GPa": 0.1, "e_C_per_m2": {"e11": 0.03, "e12": -0.08, "e13": 0.01, "e15": 0.02, "e24": 0.04, "e26": -0.05, "e31": 0.02, "e32": 0.04, "e33": 0.02, "e35": 0.0}, "d_pC_per_N": {"d11": 0.4, "d12": -0.9, "d13": 0.3, "d15": 0.1, "d24": 0.7, "d26": -1.9, "d31": 0.0, "d32": 0.3, "d33": 0.0, "d35": 0.0}, "elastic_constants_GPa": {"C11": 124, "C12": 36.3, "C13": 43.5, "C22": 114, "C23": 51.2, "C33": 109, "C44": 37.2, "C55": 32.2, "C66": 23.3, "C15": -3.0, "C25": -9.0, "C35": 13.6, "C46": -8.9}}, "ground_state": {"method": "r²SCAN", "program": "dft", "energy_above_hull_meV_per_atom": 15, "magnetic_order": "none"}, "notes_on_the_results": {"notes": ["The longitudinal e is largest in size along (x, y, z) = (−0.44, 0.80, 0.40), at +0.09 C/m². Of that, +0.71 comes from the electrons with the atoms held, and −0.62 from the atoms' shifts.", "A plate's most nearly longitudinal thickness vibration has a coupling k² of up to 0.1%, with the plate's normal along (x, y, z) = (−0.48, 0.80, 0.35). Along it, the static permittivity with the cell held is 11.6, and the stiffness against stretching is 118 GPa. A shear thickness vibration's k² is up to 0.1%, with the normal along b. Its motion is along (x, y, z) = (−0.44, 0.00, 0.90), with an e of 0.06 C/m² in size and a stiffness at zero field of 41.5 GPa. The static permittivity along that normal is 11.9.", "In a film that its substrate holds in the plane, the transverse coefficient e₃₁,f, which is the charge on its faces for a stretch in the plane, is up to 0.08 C/m² in size, with the film's normal along (x, y, z) = (−1.00, 0.00, 0.07). With that normal, e₃₁,f is +0.08 C/m² for a stretch along (x, y, z) = (0.00, 1.00, 0.00), against +0.01 for one across that. Of the +0.08, +0.61 comes from the electrons with the atoms held, and −0.53 from the atoms' shifts. The harvesting figure e₃₁,f²/ε is up to 0.1 GPa, with the normal along (x, y, z) = (−1.00, 0.00, 0.07), where the film's relative permittivity is 11.0.", "In size, the largest longitudinal d is 1.1 pC/N, along (x, y, z) = (−0.51, 0.83, 0.22). The largest voltage coefficient g of a plate with electrodes on its faces, which is d over the free crystal's permittivity, both along its normal, is 10.7 mV m/N, along (x, y, z) = (−0.51, 0.83, 0.22). The largest shear coefficient of any cut is 2.0 pC/N in size, with the field along b, and the shear in a plane that contains the field. The hydrostatic coefficient, which is the polarisation that an equal pressure on all sides gives, is 0.4 pC/N in size.", "No total e here reaches 0.1 C/m², and two programs' values can differ by 0.02 C/m², so e and the figures that follow from it are rough."]}, "run_times": {"this_property": ["r²SCAN DFPT Γ-point phonons, permittivity and Born charges with their ground state (6 atoms, 320 k-points, further k-points of its own for the field's response): 1.7 min on 16 vCPUs (Intel Xeon).", "r²SCAN single point with Berry-phase polarisation, 9 runs (6 atoms, 1,152 k-points): 29 to 70 s each on 16 vCPUs (AMD EPYC), summing to 7.2 min.", "Together these used 2.4 vCPU-hours."]}}